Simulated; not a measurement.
{"material": "amorphous Ge₂₄As₂₀Te₅₆", "family": "selector and phase-change alloys", "design": {"base": "Te", "second": "Ge", "second_percent": 24, "third": "As", "third_percent": 20, "fourth": null, "fourth_percent": 0}, "nominal_atomic_percent": {"As": 20.0, "Ge": 24.0, "Te": 56.0}, "method": "One cell of this glass, which learned potentials quenched from the melt and DFT then relaxed. One cell's values scatter about the glass's. The melts were cooled under a load, which was chosen to bring six trial glasses near their measured densities. So fast a quench leaves more disorder than a real glass has, and the composition may really crystallise or unmix. VASP then calculated the cells in r²SCAN+rVV10 at one k-point, without spin. A learned potential proposes how the ions follow a strain or a field, and directions in which it slides are pinned. That can leave one cell's modulus a fifth too high. The moduli are Voigt's averages, an upper bound. Neighbours are counted within 0.4 Å of the sum of their covalent radii but not across four-membered rings, and their means are over the atoms. The mean bond length averages each kind of bond's median. The formation energy is from the elements' crystals and molecules, with no correction. The electrons' responses are plain r²SCAN's. The spectrum is of independent electrons on a finer mesh, with the empty bands raised by HSE06's shift. Tauc's line is fitted where α is 100,000 to 400,000 per cm. The index is at 1550 nm, from that spectrum alone. The index leaves out the defects' absorption, below the Tauc gap or under 0.25 eV in r²SCAN. A nearly gapless cell's index can be a fifth from the others'.", "check_against_measurements": {"summary": "Against measurements on chalcogenide films and glasses, this method's mean error, and its root-mean-square error in a change, were: density 3% low and 4% (32 cases, and 1 with no value); Young's modulus 14% low and 20% (32 cases); index 7% high and 11% (18 cases); dielectric constant κ 4% high and 24% (8 cases, and 2 with no value); Tauc gap 22% low and 29% (27 cases). Over amorphous materials of all sorts, they were 1% high and 2% for 50 bond lengths, and 1% high and 13% for 53 coordination numbers. Between like materials the Tauc gap did no better than predicting no change. There were too few cases to judge dielectric constant κ. No formation energy or thermal conductivity was compared.", "properties": {"density": {"bar": "met", "least_change_taken_as_resolved": "10%"}, "Young's modulus": {"bar": "missed, with an error in a change of 20%, against a bar of 13% and 44% for predicting no change", "least_change_taken_as_resolved": "22%"}, "refractive index": {"bar": "missed, with an error in a change of 11%, against a bar of 3.5% and 22% for predicting no change", "least_change_taken_as_resolved": "13%"}, "mean bond length": {"bar": "missed, with an error in a change of 2.7% among films, against a bar of 2% and 22% for predicting no change", "least_change_taken_as_resolved": "4%"}, "mean coordination number": {"bar": "missed, with an error in a change of 13% (15% among films), against a bar of 10% and 69% for predicting no change", "least_change_taken_as_resolved": "17%"}}, "failed": {"Tauc gap, between like materials": "an error in a change of 29%, against a bar of 9% and 24% for predicting no change"}}, "atoms_in_the_cell": {"As": 20, "Ge": 24, "Te": 56}, "density_g_per_cm3": 5.297, "youngs_modulus_gpa": 22.582, "mean_coordination": 2.74, "mean_bond_length_angstrom": 2.632, "formation_energy_ev_per_atom": 0.08, "static_dielectric_constant": 22.526, "refractive_index": 4.223, "tauc_gap_ev": 0.676, "bulk_modulus_gpa": 18.685, "shear_modulus_gpa": 8.695, "electronic_dielectric_constant": 15.279, "hse06_gap_between_levels_at_gamma_ev": 0.701, "failures": [], "structure_from_the_learned_potential": {"cubic_cell_side_angstrom": 14.716, "positions_angstrom": {"As": [[7.342, 9.907, 3.641], [2.64, 5.037, 13.963], [2.29, 3.138, 5.12], [4.176, 3.605, 8.653], [7.178, 13.182, 12.692], [8.331, 0.356, 13.83], [13.36, 14.417, 8.149], [14.451, 7.917, 13.417], [14.527, 13.536, 10.232], [1.71, 1.623, 2.202], [3.22, 1.054, 4.124], [14.436, 14.051, 4.32], [0.586, 14.151, 6.665], [8.55, 3.868, 4.358], [6.883, 7.621, 6.382], [9.969, 1.777, 4.784], [3.633, 0.055, 13.564], [5.496, 1.767, 3.394], [1.254, 6.055, 5.436], [9.667, 10.363, 2.949]], "Ge": [[9.678, 1.527, 10.105], [14.524, 8.646, 1.081], [10.57, 14.367, 12.94], [2.844, 10.169, 11.494], [7.917, 8.416, 0.05], [0.321, 6.131, 8.154], [3.128, 3.158, 0.832], [8.541, 6.86, 9.455], [1.357, 1.769, 6.968], [6.576, 14.203, 3.395], [1.534, 9.976, 9.296], [9.76, 1.406, 2.333], [14.084, 10.201, 12.572], [6.002, 8.993, 11.479], [2.267, 4.213, 10.448], [5.289, 7.263, 2.068], [6.744, 3.686, 8.904], [4.289, 4.094, 6.262], [12.1, 5.173, 11.49], [8.525, 9.465, 6.786], [12.384, 4.197, 7.922], [1.25, 10.503, 6.66], [6.404, 2.937, 5.347], [1.842, 6.157, 3.006]], "Te": [[12.47, 6.515, 9.133], [2.109, 12.687, 9.31], [3.522, 1.118, 8.287], [3.752, 12.776, 5.572], [5.186, 1.712, 0.148], [2.313, 8.461, 1.842], [10.586, 12.418, 11.195], [1.721, 14.208, 0.706], [8.364, 13.257, 5.146], [3.843, 10.059, 6.129], [1.454, 11.591, 13.253], [9.335, 13.921, 9.106], [13.513, 10.885, 2.039], [10.116, 8.25, 1.414], [12.45, 12.08, 7.249], [1.399, 0.79, 11.177], [14.601, 3.054, 8.814], [12.186, 13.6, 0.093], [11.99, 1.622, 1.026], [6.282, 10.047, 1.275], [11.966, 13.357, 4.829], [11.937, 7.275, 13.124], [9.345, 5.338, 11.397], [7.174, 11.683, 7.086], [8.551, 13.836, 1.536], [0.896, 11.668, 3.829], [11.801, 10.872, 13.626], [13.702, 10.066, 10.002], [13.22, 6.984, 2.592], [7.572, 7.246, 3.805], [4.533, 12.68, 2.865], [5.088, 12.7, 14.286], [10.621, 9.421, 5.21], [7.355, 2.378, 11.3], [10.165, 2.839, 7.897], [8.38, 9.417, 12.44], [14.636, 8.229, 6.185], [4.061, 8.4, 13.073], [5.881, 0.007, 10.969], [6.566, 6.221, 14.67], [12.309, 2.868, 4.086], [7.104, 1.465, 7.36], [11.584, 1.761, 11.799], [8.216, 3.42, 1.77], [0.317, 4.517, 12.658], [5.972, 7.128, 9.634], [9.626, 9.214, 9.135], [5.045, 11.213, 10.454], [4.122, 4.73, 2.751], [3.747, 6.666, 6.043], [8.642, 5.789, 7.062], [1.936, 6.87, 10.075], [0.16, 1.845, 13.433], [4.319, 4.234, 12.182], [14.669, 4.76, 1.848], [12.306, 5.2, 5.552]]}}, "structure_relaxed_by_dft": {"cubic_cell_side_angstrom": 14.822, "positions_angstrom": {"As": [[7.408, 9.955, 3.545], [2.652, 5.189, 13.896], [2.373, 3.121, 5.194], [4.363, 3.651, 8.659], [7.18, 13.244, 12.895], [8.331, 0.37, 14.005], [13.363, 14.589, 8.111], [14.476, 7.967, 13.692], [14.308, 13.557, 10.259], [1.771, 1.744, 2.205], [3.27, 1.06, 4.109], [14.625, 14.21, 4.34], [0.59, 14.325, 6.737], [8.602, 3.837, 4.394], [6.965, 7.701, 6.372], [10.085, 1.777, 4.789], [3.63, 0.171, 13.645], [5.571, 1.688, 3.397], [1.365, 6.006, 5.437], [9.748, 10.42, 2.831]], "Ge": [[9.775, 1.465, 10.124], [14.548, 8.734, 1.269], [10.614, 14.471, 13.055], [2.76, 10.302, 11.755], [7.939, 8.467, 14.742], [0.349, 6.141, 8.111], [3.087, 3.274, 0.714], [8.648, 6.968, 9.48], [1.399, 1.839, 7.11], [6.652, 14.253, 3.432], [1.461, 9.973, 9.599], [9.907, 1.449, 2.324], [14.076, 10.234, 12.833], [5.96, 9.169, 11.495], [2.357, 4.322, 10.407], [5.298, 7.314, 1.97], [6.922, 3.639, 8.957], [4.425, 4.078, 6.259], [12.217, 5.188, 11.555], [8.677, 9.508, 6.697], [12.517, 4.201, 8.105], [1.28, 10.494, 6.959], [6.484, 2.848, 5.362], [1.832, 6.158, 2.96]], "Te": [[12.648, 6.592, 9.197], [1.875, 12.784, 9.432], [3.579, 1.198, 8.434], [3.759, 12.827, 5.722], [5.187, 1.884, 0.041], [2.282, 8.551, 1.936], [10.615, 12.453, 11.372], [1.769, 14.45, 0.725], [8.452, 13.413, 5.238], [3.888, 10.13, 6.401], [1.367, 11.572, 13.607], [9.427, 13.948, 9.163], [13.511, 10.935, 2.338], [10.142, 8.288, 1.32], [12.534, 12.228, 7.201], [1.184, 0.468, 11.388], [14.705, 3.034, 9.011], [12.244, 13.753, 0.141], [12.09, 1.714, 0.975], [6.346, 10.123, 1.177], [12.15, 13.487, 4.759], [12.013, 7.183, 13.314], [9.418, 5.421, 11.427], [7.177, 11.678, 6.931], [8.674, 13.94, 1.576], [0.905, 11.762, 3.972], [11.821, 10.99, 13.872], [13.732, 10.042, 10.259], [13.269, 6.968, 2.7], [7.627, 7.31, 3.775], [4.59, 12.702, 3.043], [5.053, 12.926, 14.468], [10.765, 9.536, 5.106], [7.471, 2.263, 11.414], [10.262, 2.892, 7.968], [8.346, 9.597, 12.464], [0.063, 8.224, 6.129], [4.078, 8.469, 13.133], [5.973, 14.752, 11.08], [6.623, 6.229, 14.715], [12.473, 2.835, 4.223], [7.232, 1.424, 7.413], [11.681, 1.713, 11.835], [8.348, 3.446, 1.773], [0.357, 4.627, 12.55], [6.06, 7.349, 9.605], [9.864, 9.256, 9.004], [4.879, 11.409, 10.586], [4.138, 4.821, 2.644], [3.863, 6.662, 5.96], [8.612, 5.76, 7.115], [2.065, 6.987, 9.917], [0.12, 2.007, 13.481], [4.349, 4.274, 12.215], [14.742, 4.869, 1.697], [12.491, 5.154, 5.69]]}}, "run_times": ["melt and quench on a learned NEP in LAMMPS, and an anneal on PET-MAD-S 1.6, 6 runs (100 atoms): 844 to 1,467 s each on 4 vCPUs (AMD EPYC, Intel Xeon).", "r²SCAN+rVV10 relaxation in VASP, 6 runs (100 atoms): 432 to 2,055 s each on 16 vCPUs (AMD EPYC, Intel Xeon).", "r²SCAN response to a field in VASP, 4 runs (100 atoms): 2,356 to 4,354 s each on 16 vCPUs (AMD EPYC, Intel Xeon).", "r²SCAN+rVV10 force constants in VASP, 4 runs (100 atoms): 499 to 573 s each on 16 vCPUs (AMD EPYC).", "r²SCAN+rVV10 elastic constants in VASP, 6 runs (100 atoms): 630 to 1,371 s each on 16 vCPUs (AMD EPYC).", "HSE06 levels in VASP, 4 runs (100 atoms): 194 to 281 s each on 16 vCPUs (AMD EPYC).", "r²SCAN optical spectrum in VASP, 4 runs (100 atoms): 412 to 1,567 s each on 16 vCPUs (AMD EPYC)."]}